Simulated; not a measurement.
{"fragment": "cyclo[CH(SiCl3)CHCHCHCH]", "formula": "SiC5H5Cl3", "face": "IrSi(011)", "about": "Part of a network of reactions for the thermal atomic layer deposition of IrSi on itself. The slab was cut from the crystal at rev-vdW-DF2's lattice (a = 5.556, b = 3.295, c = 6.265 Å), and is 7.4 Å thick, with its lowest 50% of atoms held and Si outermost. In rev-vdW-DF2 it had the lowest surface energy, by only 1 to 3%, of 38 endings of 9 low-index faces that aren't polar, each in its smallest cell, at chemical potentials midway between those of the film's equilibria with its two neighbouring solids. In rev-vdW-DF2's tests of this slab with Cl, CO and an adatom, a finer k-mesh than the energies' moved an energy of adsorption by up to 0.03 eV (1.6%), and more held layers by 0.07 eV (4.1%), where the percentages are of those energies' mean size.", "method": "Plane-wave PAW DFT. rev-vdW-DF2 made the structures and vibrations, from starts that learned potentials proposed, and r²SCAN+rVV10, optB88-vdW and RPBE are single points on those structures. optB88-vdW is close kin to rev-vdW-DF2, so their agreement shows little, and RPBE has no dispersion, so it binds large fragments too weakly. A star marks what is adsorbed. Each fragment is alone in its cell on a clean face, where a film that grows is crowded and rough. Energies are electronic, with no zero-point energy unless they say so. The slab is Ir48Si48, with its lowest 48 atoms held, in a cell of 1.57 nm² by 25 Å, with a dipole correction. Its k-mesh is 2×2 shifted for structures and 2×2 shifted for energies, which are extrapolated from a Gaussian smearing of 0.2 eV. Each energy had a search for lower electronic states. rev-vdW-DF2's also tested for a magnet, and the other methods have spin only where it found one. Free molecules and solids were relaxed in rev-vdW-DF2 too, in cells and meshes of their own, and each method has one cutoff for them and the slab. Atoms count as bonded within 1.22 times the sum of their covalent radii plus 0.1 Å, and hollows of different stacking aren't told apart. Wavenumbers are with the slab held still, so by the reduced mass the stretch of a bond to one of its atoms is too low, by up to about half where that atom is much the lighter.", "search": "The learned potential PET-MAD relaxed 112 starts, which were made by bringing the free molecule down onto the face, so a form that lies behind a barrier isn't among them. It then tried 96 changes to the lowest. Another learned potential relaxed 144 more starts. DFT relaxed 5 of the proposed structures.", "known_errors": ["Against 9 binding energies of H, O and small molecules on Ru, Rh and Ir, derived from measurements, the mean absolute error was 0.33 eV (29% of the mean size) in rev-vdW-DF2, 0.49 (43%) in r²SCAN+rVV10, 0.33 (29%) in optB88-vdW and 0.29 (25%) in RPBE. In rev-vdW-DF2, all of them were too strong. RPBE's error is mostly that of NH₃ and two alkanes, which it binds too weakly or not at all. In rev-vdW-DF2, 7 differences between them of over 0.2 eV (0.61 on average) were 25% off, and 100% had the right sign. So rev-vdW-DF2 missed our pass mark (0.2 eV and 25%, with differences under 50% off and 85% right in sign). Trends between faces are barely tested. No measured case had a halogen, a precursor or a large ligand, or was on Mo or a compound.", "A random 75 early fragments were searched again, about three times as hard and from another seed. In rev-vdW-DF2 that found a state over 0.1 eV lower (3% of a mean formation energy) in 6 of them, by at most 0.8 eV. The larger ones among them had had about 50 to 65 starts on PET-MAD, where later ones have 112."], "adsorption_energy_eV": {"reaction": "cyclo[CH(SiCl3)CHCHCHCH](g) → cyclo[CH(SiCl3)CHCHCHCH]*", "rev-vdW-DF2": -1.84, "r²SCAN+rVV10": -2.22, "optB88-vdW": -1.73, "RPBE": -0.51, "range": "1.71 eV, 109% of their mean size (0.49 eV without RPBE)", "signs": "agree"}, "formation_energy_eV": {"reaction": "3 HCl(g) + SiH4(g) + 5 CH4(g) → cyclo[CH(SiCl3)CHCHCHCH]* + 11 H2(g)", "rev-vdW-DF2": 1.6, "r²SCAN+rVV10": 1.86, "optB88-vdW": 1.59, "RPBE": 4.01, "range": "2.42 eV, 107% of their mean size (0.27 eV without RPBE)", "signs": "agree"}, "desorption": {"about": "Whole, by detailed balance with an ideal gas, assuming that every collision sticks with no barrier, on 15 sites a nm². It may react sooner. The adsorbate's atoms vibrate harmonically on a rigid slab, with imaginary modes and those under 50 cm⁻¹ raised to that, which understates the entropy of what is loosely bound.", "°C": [200, 300, 400], "rev-vdW-DF2_zero_point_change_on_adsorbing_eV": 0.03, "free_energy_of_adsorption_at_10_Pa_eV": {"rev-vdW-DF2": [-0.3, 0.01, 0.32], "r²SCAN+rVV10": [-0.68, -0.37, -0.06], "optB88-vdW": [-0.19, 0.12, 0.43]}, "log10_rate_constant_per_s": {"rev-vdW-DF2": [0.6, 3.8, 6.1], "r²SCAN+rVV10": [-3.5, 0.5, 3.2], "optB88-vdW": [1.7, 4.8, 6.9], "range": [5.2, 4.3, 3.7]}, "unbound_at_this_structure_or_too_weakly_bound_for_a_rate_in": ["RPBE"]}, "in_rev-vdW-DF2": {"bonded": "C to 1 Si (×2); C to 1 Ir (×2)", "bonds_to_the_slab_Å": {"C7–Si(s)": [1.94], "C9–Ir(s)": [2.48], "C11–Ir(s)": [2.34], "C13–Si(s)": [1.92]}, "own_bonds_Å": {"Cl1–Si2": 2.05, "Si2–Cl3": 2.05, "Si2–Cl4": 2.06, "Si2–C5": 1.87, "C5–C7": 1.56, "C7–C9": 1.5, "C9–C11": 1.4, "C5–C13": 1.56, "C11–C13": 1.52}, "bader_charge_e": -1.15, "bader_charges_e": {"Cl1": -0.73, "Si2": 2.8, "Cl3": -0.73, "Cl4": -0.73, "C5": -0.68, "C7": -0.57, "C9": -0.09, "C11": -0.09, "C13": -0.6}, "work_function_eV": {"clean": 4.95, "with_it": 5.03}, "d_band_centre_of_the_bonded_atoms_when_clean_eV": -2.14, "largest_move_of_a_slab_atom_Å": 0.22, "wavenumbers_cm-1": "17 22 31 85 90 99 152 167 178 207 266 272 289 386 441 558 570 594 654 717 741 766 782 867 891 907 934 977 999 1054 1066 1135 1173 1203 1238 1285 1402 2888 2968 2987 3082 3106", "poses_and_their_eV_above_it_on_the_structures_mesh": [["C to 1 Si (×2); C to 1 Ir (×2)", 0.0], ["C to 1 Si (×2); C to 1 Ir (×2)", 0.06], ["C to 1 Ir (×2); C to 1 Si (×2)", 0.4]], "structure_Å": "Cl1 0.00 0.00 4.93; Si2 1.92 0.33 4.29; Cl3 2.46 2.26 4.77; Cl4 3.18 -0.97 5.27; C5 2.03 0.09 2.44; H6 1.32 0.82 2.00; C7 1.65 -1.36 2.03; H8 1.02 -1.92 2.75; C9 2.97 -2.02 1.72; H10 3.13 -3.09 1.78; C11 3.98 -1.07 1.59; H12 5.05 -1.32 1.62; C13 3.49 0.32 1.93; H14 4.14 0.86 2.63; Si(s) 1.05 -1.51 0.20; Ir(s) 3.38 -1.42 -0.64; Si(s) 3.52 1.04 0.15"}, "run_times": ["a search for a fragment's poses with the learned potential PET-MAD (110 atoms): 984 s on 16 vCPUs (AMD EPYC).", "relaxations with a learned potential, and not DFT (110 atoms): 37 s on one shared H100.", "rev-vdW-DF2 relaxation of a slab, 6 runs (96 to 110 atoms): 55 to 961 s each on 16 vCPUs (AMD EPYC, Intel Xeon).", "rev-vdW-DF2 single point on a slab, with a search for lower electronic states, 3 runs (96 to 110 atoms): 29 to 302 s each on 16 vCPUs (AMD EPYC).", "r²SCAN+rVV10 single point on a slab, with a search for lower electronic states, 2 runs (96 to 110 atoms): 116 to 375 s each on 16 vCPUs (AMD EPYC).", "optB88-vdW single point on a slab, with a search for lower electronic states, 2 runs (96 to 110 atoms): 31 to 141 s each on 16 vCPUs (AMD EPYC, Intel Xeon).", "RPBE single point on a slab, with a search for lower electronic states, 2 runs (96 to 110 atoms): 21 to 42 s each on 16 vCPUs (AMD EPYC).", "rev-vdW-DF2 force constants of an adsorbate by finite differences in the DFT code, 3 runs (110 atoms): 570 to 693 s each on 16 vCPUs (AMD EPYC)."]}